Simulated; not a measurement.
{"formula": "Li8SiO6", "space_group": "P6_3cm", "property": "phonon spectrum", "method": {"name": "harmonic phonons by finite displacements in r²SCAN", "program": "The DFT code for the forces and phonopy 4.13 for the interpolation, with our own scripts for the force constants and sums", "known_error": "In our tests of r²SCAN on insulators without moments, the highest optical frequency at Γ, without any longitudinal shift, was typically 1.3% from the measured one (91 crystals) and the entropy at 298 K 1.2% (62), with nine in ten within about 6 and 4%, but one soft polar mode was 30% too low."}, "notes": ["The force constants are from frozen waves at 4 distinct wavevectors, on a superlattice that is at least 10 Å across.", "The LO–TO splitting is from Born charges and ε∞ found by perturbation theory with r²SCAN.", "The optical frequencies at Γ are without the shift of the longitudinal modes.", "The sums over the modes are given whether or not the crystal survives to each temperature, and leave out anharmonicity and thermal expansion.", "An instability between the calculated wavevectors could be missed, as could a weak one to a uniform strain.", "The Debye temperature is that of a Debye spectrum with the same mean frequency, and can lie far from the usual one, which rests on the sound waves.", "The dispersion's lines are in the reciprocal axes of the conventional cell, and run from Γ up to the wave that doubles the primitive cell. A point with * is interpolated, which is least sure for the lowest branches, and can make a real mode imaginary. At ζ = 0 the longitudinal modes have their shift for that direction.", "The remaining notes are on the crystal's structure and ground state.", "The gap in r²SCAN is typically 20 to 30% too narrow, by our tests."], "structure": {"cell": {"a": 5.389, "c": 10.572}, "sites": [["Li", "4b", "1/3", "2/3", 0], ["Li", "6c", 0.3087, 0, 0.1416], ["Li", "6c", 0.3931, 0, 0.7822], ["Si", "2a", 0, 0, 0.4122], ["O", "2a", 0, 0, 0.2545], ["O", "4b", "1/3", "2/3", 0.1921], ["O", "6c", 0.2887, 0, 0.9587]], "relaxed_in": "r²SCAN", "starting_structure": "a measured one from the Crystallography Open Database"}, "values": {"has_imaginary_modes": false, "highest_frequency_cm-1": 991, "optical_frequencies_at_gamma_cm-1": [143, 143, 168, 168, 206, 206, 212, 212, 257, 257, 262, 270, 273, 285, 291, 291, 294, 294, 307, 307, 322, 332, 345, 355, 370, 371, 371, 375, 375, 376, 391, 391, 416, 416, 421, 421, 422, 422, 431, 431, 444, 449, 449, 450, 472, 472, 474, 474, 480, 480, 480, 484, 489, 489, 500, 500, 509, 509, 511, 511, 521, 525, 554, 566, 566, 571, 571, 579, 583, 583, 598, 618, 631, 631, 656, 656, 657, 661, 691, 809, 834, 876, 923, 923, 923, 923, 936], "highest_longitudinal_frequency_at_gamma_cm-1": 991, "frequencies_at_zone_boundary_cm-1": {"A": [85, 85, 85, 85, 128, 128, 195, 195, 195, 195, 234, 234, 271, 271, 271, 271, 285, 285, 306, 306, 306, 306, 312, 312, 341, 341, 364, 364, 375, 375, 375, 375, 391, 391, 391, 391, 413, 413, 424, 424, 424, 424, 446, 446, 446, 446, 465, 465, 468, 468, 468, 468, 490, 490, 490, 490, 504, 504, 504, 504, 521, 521, 537, 537, 537, 537, 555, 555, 577, 577, 577, 577, 609, 609, 646, 646, 646, 646, 653, 653, 689, 689, 828, 828, 923, 923, 923, 923, 939, 939], "M": [160, 167, 174, 183, 187, 191, 196, 196, 211, 219, 230, 233, 234, 246, 259, 276, 276, 282, 297, 301, 304, 310, 315, 322, 324, 326, 328, 345, 346, 356, 358, 365, 366, 370, 375, 381, 386, 406, 406, 413, 422, 435, 440, 442, 453, 453, 454, 457, 461, 461, 468, 471, 472, 477, 482, 488, 494, 499, 507, 511, 518, 521, 529, 533, 550, 564, 569, 578, 579, 583, 587, 598, 610, 612, 614, 640, 652, 672, 672, 681, 691, 697, 808, 840, 881, 895, 936, 940, 964, 981], "L": [169, 169, 172, 172, 189, 189, 190, 190, 214, 214, 241, 241, 247, 247, 261, 261, 282, 282, 288, 288, 310, 310, 312, 312, 328, 328, 339, 339, 351, 351, 357, 357, 376, 376, 380, 380, 403, 403, 408, 408, 429, 429, 436, 436, 446, 446, 454, 454, 462, 462, 476, 476, 477, 477, 484, 484, 494, 494, 502, 502, 518, 518, 529, 529, 569, 569, 576, 576, 579, 579, 591, 591, 612, 612, 621, 621, 658, 658, 684, 684, 691, 691, 826, 826, 888, 888, 938, 938, 972, 972]}, "dispersion_cm-1": {"(ζ, 0, 0)": {"ζ = 0": [0, 0, 0, 143, 143, 168, 168, 206, 208, 212, 212, 257, 257, 262, 270, 273, 285, 291, 294, 294, 297, 307, 317, 322, 332, 345, 355, 370, 371, 372, 375, 375, 376, 391, 395, 416, 416, 421, 422, 422, 426, 431, 444, 446, 449, 449, 450, 472, 472, 474, 475, 480, 480, 481, 484, 489, 489, 500, 509, 509, 511, 511, 521, 525, 554, 562, 566, 571, 571, 575, 579, 583, 598, 618, 625, 631, 656, 656, 657, 661, 677, 691, 809, 834, 876, 923, 923, 923, 936, 991], "ζ = 1/4*": [93, 98, 143, 158, 161, 182, 186, 203, 213, 223, 246, 247, 250, 254, 263, 270, 274, 276, 288, 292, 303, 306, 316, 322, 323, 331, 341, 351, 356, 357, 369, 378, 386, 388, 393, 398, 402, 409, 417, 420, 424, 427, 434, 435, 448, 455, 456, 462, 464, 467, 468, 472, 478, 486, 489, 490, 494, 501, 506, 506, 514, 520, 522, 529, 558, 564, 565, 566, 572, 586, 587, 590, 610, 610, 630, 633, 654, 658, 665, 669, 683, 695, 809, 837, 878, 907, 929, 930, 954, 987], "ζ = 1/2": [160, 167, 174, 183, 187, 191, 196, 196, 211, 219, 230, 233, 234, 246, 259, 276, 276, 282, 297, 301, 304, 310, 315, 322, 324, 326, 328, 345, 346, 356, 358, 365, 366, 370, 375, 381, 386, 406, 406, 413, 422, 435, 440, 442, 453, 453, 454, 457, 461, 461, 468, 471, 472, 477, 482, 488, 494, 499, 507, 511, 518, 521, 529, 533, 550, 564, 569, 578, 579, 583, 587, 598, 610, 612, 614, 640, 652, 672, 672, 681, 691, 697, 808, 840, 881, 895, 936, 940, 964, 981]}, "(ζ, ζ, 0)": {"ζ = 0": [0, 0, 0, 143, 143, 168, 168, 206, 208, 212, 212, 257, 257, 262, 270, 273, 285, 291, 294, 294, 297, 307, 317, 322, 332, 345, 355, 370, 371, 372, 375, 375, 376, 391, 395, 416, 416, 421, 422, 422, 426, 431, 444, 446, 449, 449, 450, 472, 472, 474, 475, 480, 480, 481, 484, 489, 489, 500, 509, 509, 511, 511, 521, 525, 554, 562, 566, 571, 571, 575, 579, 583, 598, 618, 625, 631, 656, 656, 657, 661, 677, 691, 809, 834, 876, 923, 923, 923, 936, 991], "ζ = 1/3*": [163, 177, 177, 184, 184, 195, 202, 207, 207, 214, 223, 223, 251, 251, 266, 266, 266, 276, 291, 297, 297, 297, 309, 309, 330, 330, 338, 338, 354, 354, 376, 376, 377, 384, 390, 392, 392, 392, 410, 410, 420, 423, 423, 446, 450, 450, 451, 454, 454, 458, 458, 458, 466, 466, 486, 486, 497, 501, 501, 516, 527, 529, 540, 540, 548, 561, 561, 577, 588, 588, 594, 594, 606, 610, 623, 623, 645, 677, 680, 680, 693, 693, 808, 840, 883, 894, 953, 953, 961, 961], "ζ = 1/2": [160, 167, 174, 183, 187, 191, 196, 196, 211, 219, 230, 233, 234, 246, 259, 276, 276, 282, 297, 301, 304, 310, 315, 322, 324, 326, 328, 345, 346, 356, 358, 365, 366, 370, 375, 381, 386, 406, 406, 413, 422, 435, 440, 442, 453, 453, 454, 457, 461, 461, 468, 471, 472, 477, 482, 488, 494, 499, 507, 511, 518, 521, 529, 533, 550, 564, 569, 578, 579, 583, 587, 598, 610, 612, 614, 640, 652, 672, 672, 681, 691, 697, 808, 840, 881, 895, 936, 940, 964, 981]}, "(0, 0, ζ)": {"ζ = 0": [0, 0, 0, 143, 143, 168, 168, 206, 206, 212, 212, 257, 257, 270, 273, 276, 285, 291, 291, 294, 294, 307, 307, 322, 332, 355, 362, 370, 371, 371, 375, 375, 376, 391, 391, 416, 416, 421, 421, 422, 422, 431, 431, 449, 449, 450, 459, 472, 472, 474, 474, 480, 480, 480, 489, 489, 493, 500, 500, 509, 509, 511, 511, 525, 554, 564, 566, 566, 571, 571, 583, 583, 598, 618, 631, 631, 656, 656, 657, 661, 676, 691, 822, 834, 923, 923, 923, 923, 936, 941], "ζ = 1/4*": [43, 43, 65, 121, 121, 182, 182, 183, 203, 203, 218, 256, 261, 261, 279, 282, 283, 283, 298, 298, 299, 309, 309, 320, 330, 356, 357, 372, 373, 373, 375, 375, 385, 387, 387, 406, 406, 423, 423, 424, 424, 437, 437, 442, 449, 449, 455, 469, 469, 471, 471, 475, 484, 484, 492, 492, 501, 501, 506, 508, 508, 517, 517, 526, 553, 557, 557, 562, 573, 573, 581, 581, 601, 615, 636, 636, 653, 654, 654, 658, 682, 691, 824, 832, 923, 923, 923, 923, 937, 940], "ζ = 1/2": [85, 85, 85, 85, 128, 128, 195, 195, 195, 195, 234, 234, 271, 271, 271, 271, 285, 285, 306, 306, 306, 306, 312, 312, 341, 341, 364, 364, 375, 375, 375, 375, 391, 391, 391, 391, 413, 413, 424, 424, 424, 424, 446, 446, 446, 446, 465, 465, 468, 468, 468, 468, 490, 490, 490, 490, 504, 504, 504, 504, 521, 521, 537, 537, 537, 537, 555, 555, 577, 577, 577, 577, 609, 609, 646, 646, 646, 646, 653, 653, 689, 689, 828, 828, 923, 923, 923, 923, 939, 939]}}, "density_of_states": {"bin_width_cm-1": 50, "percent_of_modes": [0, 0, 2, 5, 7, 9, 8, 10, 10, 13, 7, 9, 5, 6, 0, 0, 2, 2, 3, 2]}, "mean_frequency_cm-1": 460, "mean_frequency_by_element_cm-1": {"Li": 453, "Si": 588, "O": 448}, "debye_temperature_of_the_mean_frequency_K": 883, "widest_gap_cm-1": 110, "branch_groups": [{"branches": 82, "range_cm-1": [0, 698], "kinetic_energy_percent": {"Li": 58, "O": 38}}, {"branches": 2, "range_cm-1": [808, 840], "kinetic_energy_percent": {"O": 81, "Si": 11}}, {"branches": 6, "range_cm-1": [876, 991], "kinetic_energy_percent": {"O": 56, "Si": 41}}], "zero_point_energy_meV_per_atom": 85.6, "vibrational_free_energy_meV_per_atom": {"50 K": 86, "100 K": 85, "200 K": 81, "298 K": 71, "600 K": 9, "1000 K": -127}, "vibrational_entropy_J_per_K_mol_atoms": {"50 K": 0.2, "100 K": 1.5, "200 K": 6.8, "298 K": 12.5, "600 K": 26.4, "1000 K": 38.3}, "isochoric_heat_capacity_J_per_K_mol_atoms": {"50 K": 0.6, "100 K": 3.9, "200 K": 11.8, "298 K": 16.8, "600 K": 22.3, "1000 K": 23.9}, "isochoric_specific_heat_at_298_K_J_per_g_K": 1.4, "mean_on_site_force_constant_N_per_m": {"Li": 92, "Si": 747, "O": 237}, "rms_displacement_along_one_axis_at_298_K_Å": {"Li": 0.1, "Si": 0.063, "O": 0.078}, "rms_displacement_along_one_axis_at_0_K_Å": {"Li": 0.078, "Si": 0.041, "O": 0.056}, "rms_displacement_by_axis_at_298_K_Å": {"Li": {"c": 0.099, "perpendicular to c": 0.101}, "Si": {"c": 0.061, "perpendicular to c": 0.064}, "O": {"c": 0.078, "perpendicular to c": 0.079}}}, "ground_state": {"method": "r²SCAN", "program": "dft", "energy_above_hull_meV_per_atom": 0, "magnetic_order": "none"}, "notes_on_the_results": {"notes": ["The zone's boundary is listed only where a wave doubles the cell. The softest mode there has 55% of its kinetic energy on O, 29% on Li and 17% on Si, and moves the atoms mostly perpendicular to c."]}, "run_times": {"this_property": ["r²SCAN single point (30 atoms, 144 k-points): 29 s on 4 vCPUs (AMD EPYC).", "r²SCAN single point, 80 runs: from 14 s (30 atoms, 144 k-points) to 57 s (60 atoms, 72 k-points) on 16 vCPUs (AMD EPYC), summing to 47 min.", "r²SCAN DFPT permittivity and Born charges with their ground state (30 atoms, 75 k-points, further k-points of its own for the field's response): 12 s on 16 vCPUs (AMD EPYC).", "phonopy, phonon spectrum and thermal properties from given force constants (30 atoms): 17 s on 4 vCPUs (Intel Xeon).", "phonopy, phonon density of states from given force constants (30 atoms): 6 s on 4 vCPUs (Intel Xeon).", "phonopy, phonon dispersion from given force constants (30 atoms): 2 s on 4 vCPUs (Intel Xeon).", "Together these used 13 vCPU-hours."]}}